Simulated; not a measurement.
{"formula": "Ti4ZnGa3", "space_group": "Fmmm", "property": "plasma frequency and Fermi velocity", "method": {"name": "r²SCAN", "program": "The DFT code and BoltzTraP2 26.3.1", "known_error": "In our tests on 28 metals, its plasma frequencies missed the measured ones by 13% in the median and were mostly too high, most of all in the magnets Fe and FeSn, at 1.7 and 2.6 times the measured."}, "notes": ["BoltzTraP2 interpolated the bands from 5067 irreducible k-points. The sums over the Fermi surface are at 300 K, without spin–orbit coupling. The plasma frequency is Drude's, unscreened. All electrons are taken to have one mean free path λ, which isn't calculated. Correlations that make electrons heavier are left out."], "values": {"plasma_frequency_eV": 4.0, "rms_fermi_velocity_1e5_m_per_s": 3.75, "resistivity_times_mean_free_path_1e-16_ohm_m2": 11.9, "lowest_plasma_frequency_eV": 3.41, "highest_plasma_frequency_eV": 4.33, "resistivity_times_mean_free_path_along_best_axis_1e-16_ohm_m2": 10.3, "resistivity_times_mean_free_path_along_worst_axis_1e-16_ohm_m2": 15.9}, "structure": {"cell": {"a": 5.619, "b": 7.8, "c": 11.215}, "sites": [["Ti", "16j", 0.25, 0.25, 0.1248], ["Zn", "4a", 0, 0, 0], ["Ga", "4b", 0, 0, 0.5], ["Ga", "8i", 0, 0, 0.2478]], "relaxed_in": "r²SCAN", "starting_structure": "a calculated one from the Alexandria database"}, "ground_state": {"method": "r²SCAN", "program": "dft", "energy_above_hull_meV_per_atom": 12, "magnetic_order": "none"}, "notes_on_the_results": {"notes": ["The plasma frequency is 4.33 eV along c, 4.21 along a and 3.41 along b, with a root mean square of 4.00. On their own k-mesh, these sums have 0.67 states per eV and atom at the Fermi level.", "The resistivity times λ is 10.3 × 10⁻¹⁶ Ω m² along c, 10.8 along a and 15.9 along b, with a harmonic mean of 11.9."]}, "run_times": {"this_property": ["r²SCAN single point with band energies (8 atoms, 384 k-points, bands at 106 k-points): 17 s on 4 vCPUs (AMD EPYC).", "r²SCAN single point with band energies, 10 runs (8 atoms, 384 k-points): from 8 s (bands at 320 k-points) to 47 s (bands at 1,689 k-points) on 16 vCPUs (AMD EPYC), summing to 3.6 min.", "BoltzTraP2, band interpolation and Boltzmann transport, 4 runs (8 atoms, 8 bands): from 4 s (280 irreducible k-points) to 20 s (1,915 irreducible k-points) on 4 vCPUs (Intel Xeon), summing to 35 s.", "BoltzTraP2, band interpolation and Boltzmann transport (8 atoms, 8 bands, 5,067 irreducible k-points): 79 s on 32 vCPUs (Intel Xeon).", "Together these used 1.7 vCPU-hours."]}}